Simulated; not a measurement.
{"formula": "Lu2Ru2O7", "space_group": "Fd-3m", "property": "phonon spectrum", "method": {"name": "harmonic phonons by finite displacements in r²SCAN", "program": "The DFT code for the forces and phonopy 4.13 for the interpolation, with our own scripts for the force constants and sums", "known_error": "In our tests of r²SCAN on magnetic insulators, mostly with a U, the highest optical frequency at Γ, without any longitudinal shift, was typically 1% from the measured one and at worst 35% (17 crystals), and the entropy, which lacks the spins' part, up to 22% too low (4)."}, "notes": ["The force constants are from frozen waves at 4 distinct wavevectors, on a superlattice that is at least 14 Å across.", "Its magnetic state has less symmetry than its space group, as has any distortion that comes with it, which can split modes, and where it makes two kinds of one named point, the softer is listed.", "The sums over the modes are given whether or not the crystal survives to each temperature, and leave out anharmonicity, thermal expansion and the spins' part.", "An instability between the calculated wavevectors could be missed, as could a weak one to a uniform strain.", "The Debye temperature is that of a Debye spectrum with the same mean frequency, and can lie far from the usual one, which rests on the sound waves.", "The dispersion's lines are in the reciprocal axes of the conventional cell, and run from Γ up to the wave that doubles the primitive cell. A point with * is interpolated, which is least sure for the lowest branches, and can make a real mode imaginary. The moments make some equivalent directions unlike. Each line is only one of those, and its indices don't say which. Without the LO–TO splitting, its longitudinal modes may be too low at ζ = 0, and any interpolated point is less sure.", "The remaining notes are on the crystal's structure and ground state.", "r²SCAN can choose the wrong magnetic order, or give one to a crystal that really has none."], "caution": "Some of these results are doubtful; see the notes after them.", "values": {"has_imaginary_modes": false, "highest_frequency_cm-1": 737, "optical_frequencies_at_gamma_cm-1": [59, 59, 60, 83, 84, 105, 107, 107, 132, 132, 132, 184, 189, 189, 219, 221, 224, 238, 238, 238, 247, 247, 254, 289, 297, 298, 298, 317, 328, 328, 332, 339, 339, 370, 380, 389, 393, 393, 419, 423, 423, 433, 480, 486, 492, 492, 495, 515, 561, 564, 566, 566, 576, 576, 592, 592, 600, 645, 650, 650, 718, 718, 720], "frequencies_at_zone_boundary_cm-1": {"L": [60, 64, 64, 73, 75, 89, 91, 110, 126, 127, 127, 128, 150, 172, 183, 183, 185, 187, 191, 202, 208, 212, 232, 244, 246, 265, 277, 294, 298, 302, 309, 321, 325, 327, 353, 356, 362, 363, 400, 411, 419, 425, 430, 431, 449, 455, 466, 469, 472, 487, 539, 546, 553, 574, 576, 581, 585, 607, 611, 626, 630, 646, 650, 719, 725, 727], "X": [64, 66, 78, 78, 82, 83, 102, 107, 110, 110, 137, 146, 173, 173, 180, 180, 186, 187, 194, 194, 199, 199, 202, 204, 275, 275, 276, 276, 303, 303, 304, 314, 329, 332, 356, 368, 373, 385, 388, 388, 428, 433, 433, 437, 437, 440, 466, 466, 467, 483, 530, 557, 564, 573, 574, 574, 598, 604, 604, 618, 636, 652, 686, 686, 727, 737]}, "dispersion_cm-1": {"(ζ, 0, 0)": {"ζ = 0": [0, 0, 0, 59, 59, 60, 83, 84, 105, 107, 107, 132, 133, 133, 184, 189, 189, 219, 221, 224, 238, 238, 238, 247, 247, 254, 289, 297, 298, 298, 317, 328, 328, 332, 339, 339, 370, 380, 389, 393, 393, 419, 423, 423, 433, 480, 486, 492, 492, 495, 515, 561, 564, 566, 566, 576, 576, 592, 592, 600, 645, 650, 650, 718, 718, 720], "ζ = 1/2*": [46, 47, 64, 65, 67, 82, 87, 96, 114, 117, 132, 133, 140, 152, 169, 172, 188, 209, 211, 212, 213, 220, 233, 237, 251, 265, 280, 290, 300, 303, 314, 316, 321, 326, 347, 350, 370, 385, 391, 392, 418, 420, 427, 427, 442, 462, 471, 476, 483, 486, 540, 541, 552, 565, 570, 583, 585, 597, 610, 620, 632, 639, 646, 711, 724, 728], "ζ = 1": [66, 67, 76, 78, 81, 82, 102, 105, 110, 111, 139, 142, 173, 173, 181, 183, 190, 190, 192, 199, 200, 200, 201, 201, 272, 272, 281, 281, 291, 293, 300, 305, 326, 328, 361, 364, 374, 376, 387, 403, 422, 424, 433, 434, 439, 439, 468, 468, 469, 476, 524, 539, 563, 570, 582, 582, 587, 598, 613, 615, 636, 643, 678, 685, 730, 735]}, "(ζ, ζ, 0)": {"ζ = 0": [0, 0, 0, 59, 59, 60, 83, 84, 105, 107, 107, 132, 133, 133, 184, 189, 189, 219, 221, 224, 238, 238, 238, 247, 247, 254, 289, 297, 298, 298, 317, 328, 328, 332, 339, 339, 370, 380, 389, 393, 393, 419, 423, 423, 433, 480, 486, 492, 492, 495, 515, 561, 564, 566, 566, 576, 576, 592, 592, 600, 645, 650, 650, 718, 718, 720], "ζ = 1/2*": [58, 62, 63, 68, 76, 83, 94, 105, 121, 124, 128, 140, 144, 164, 168, 169, 184, 199, 203, 205, 211, 213, 233, 241, 244, 272, 274, 285, 292, 306, 310, 311, 326, 330, 351, 359, 360, 381, 386, 414, 414, 421, 426, 430, 450, 455, 459, 473, 477, 481, 536, 551, 552, 572, 574, 576, 588, 606, 608, 612, 633, 645, 651, 714, 722, 729], "ζ = 1": [64, 66, 78, 78, 82, 83, 102, 107, 110, 110, 137, 146, 173, 173, 180, 180, 186, 187, 194, 194, 199, 199, 202, 204, 275, 275, 276, 276, 303, 303, 304, 314, 329, 332, 356, 368, 373, 385, 388, 388, 428, 433, 433, 437, 437, 440, 466, 466, 467, 483, 530, 557, 564, 573, 574, 574, 598, 604, 604, 618, 636, 652, 686, 686, 727, 737]}, "(ζ, ζ, ζ)": {"ζ = 0": [0, 0, 0, 59, 59, 60, 83, 84, 105, 107, 107, 132, 133, 133, 184, 189, 189, 219, 221, 224, 238, 238, 238, 247, 247, 254, 289, 297, 298, 298, 317, 328, 328, 332, 339, 339, 370, 380, 389, 393, 393, 419, 423, 423, 433, 480, 486, 492, 492, 495, 515, 561, 564, 566, 566, 576, 576, 592, 592, 600, 645, 650, 650, 718, 718, 720], "ζ = 1/4*": [44, 44, 59, 66, 67, 80, 86, 88, 114, 116, 129, 130, 134, 152, 178, 179, 181, 211, 212, 215, 219, 221, 241, 246, 248, 262, 278, 295, 299, 303, 315, 320, 325, 331, 345, 349, 365, 369, 399, 411, 412, 414, 422, 426, 445, 465, 475, 480, 484, 491, 530, 550, 555, 568, 572, 577, 586, 599, 604, 615, 638, 640, 650, 718, 722, 724], "ζ = 1/2": [60, 64, 64, 73, 75, 89, 91, 110, 126, 127, 127, 128, 150, 172, 183, 183, 185, 187, 191, 202, 208, 212, 232, 244, 246, 265, 277, 294, 298, 302, 309, 321, 325, 327, 353, 356, 362, 363, 400, 411, 419, 425, 430, 431, 449, 455, 466, 469, 472, 487, 539, 546, 553, 574, 576, 581, 585, 607, 611, 626, 630, 646, 650, 719, 725, 727]}}, "density_of_states": {"bin_width_cm-1": 40, "percent_of_modes": [0, 7, 6, 6, 8, 8, 5, 8, 5, 6, 8, 7, 2, 4, 7, 6, 3, 2, 3]}, "mean_frequency_cm-1": 349, "mean_frequency_by_element_cm-1": {"Lu": 114, "Ru": 250, "O": 445}, "debye_temperature_of_the_mean_frequency_K": 670, "widest_gap_cm-1": 20, "branch_groups": [{"branches": 50, "range_cm-1": [0, 495], "kinetic_energy_percent": {"O": 53, "Lu": 24, "Ru": 23}}, {"branches": 16, "range_cm-1": [515, 737], "kinetic_energy_percent": {"O": 96}}], "zero_point_energy_meV_per_atom": 64.9, "vibrational_free_energy_meV_per_atom": {"50 K": 65, "100 K": 63, "200 K": 53, "298 K": 36, "600 K": -53, "1000 K": -226}, "vibrational_entropy_J_per_K_mol_atoms": {"50 K": 1.6, "100 K": 5.3, "200 K": 13.3, "298 K": 20.2, "600 K": 35.3, "1000 K": 47.5}, "isochoric_heat_capacity_J_per_K_mol_atoms": {"50 K": 3.3, "100 K": 8.0, "200 K": 15.3, "298 K": 19.2, "600 K": 23.2, "1000 K": 24.3}, "isochoric_specific_heat_at_298_K_J_per_g_K": 0.318, "mean_on_site_force_constant_N_per_m": {"Lu": 180, "Ru": 464, "O": 210}, "rms_displacement_along_one_axis_at_298_K_Å": {"Lu": 0.075, "Ru": 0.051, "O": 0.073}, "rms_displacement_along_one_axis_at_0_K_Å": {"Lu": 0.032, "Ru": 0.029, "O": 0.053}}, "structure": {"origin_choice": 2, "cell": {"a": 10.051}, "sites": [["Lu", "16c", 0, 0, 0], ["Ru", "16d", 0.5, 0.5, 0.5], ["O", "8a", 0.125, 0.125, 0.125], ["O", "48f", 0.4111, 0.125, 0.125]], "relaxed_in": "r²SCAN", "starting_structure": "a calculated one from the Materials Project"}, "ground_state": {"method": "r²SCAN", "program": "dft", "energy_above_hull_meV_per_atom": 0, "magnetic_order": "antiferromagnetic", "kind_of_order_is_decided_in_this_method": false}, "notes_on_the_results": {"notes": ["With so small a gap the electrons are smeared by 0.15 eV, as a metal's are, which can put some of them across it.", "The band gap in r²SCAN is too small for Born charges, so the LO–TO splitting is left out near Γ, and the top of each band of modes may be too low. So may the highest frequency, and any gap between the bands may be too wide or not be real.", "The zone's boundary is listed only where a wave doubles the cell. The softest mode there has 100% of its kinetic energy on Lu, and moves the atoms mostly across the wavevector. Lu moves furthest.", "The forces are those of its calculated antiferromagnetic order at 0 K.", "The remaining notes are on the crystal's structure and ground state.", "The magnetic order is undecided, since the states that were compared may fill their orbitals differently.", "In its magnetic order, a distortion shifts atoms by up to 0.02 Å, which is averaged out in the structure that is given.", "Without a U, the gap in r²SCAN of a compound with moments on an open d shell can be several times too narrow.", "The ground state leaves out spin–orbit coupling, which is strong on Ru, and can change or remove the moments, and with them the order and any gap."]}, "run_times": {"this_property": ["r²SCAN single point, 82 runs (spin-polarised): from 99 s (44 atoms, 108 k-points) to 2.1 h (88 atoms, 54 k-points) on 16 vCPUs, summing to 74 h.", "phonopy, phonon spectrum and thermal properties from given force constants (22 atoms): 2 s on 4 vCPUs (AMD EPYC).", "phonopy, phonon density of states from given force constants (22 atoms): 2 s on 4 vCPUs (AMD EPYC).", "phonopy, phonon dispersion from given force constants (22 atoms): 1 s on 4 vCPUs (AMD EPYC).", "Together these used 1186 vCPU-hours."]}}